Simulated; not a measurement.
{"formula": "Hf6RhGa2", "space_group": "P-62m", "property": "electric field gradients and quadrupole couplings", "method": {"name": "r²SCAN", "program": "dft", "known_error": "In our tests on 74 crystals, 83 quadrupole couplings of various elements lay typically 10% from the measured ones, and within 25% four times in five, though small ones can be far off."}, "notes": ["The gradients are for atoms at rest. Vzz is the tensor's principal value of largest size. A coupling is the size of eQVzz/h, for the isotope's tabulated quadrupole moment Q (Stone, IAEA, INDC(NDS)-0833, 2021). A site's number counts its element's sites in the structure's order.", "Spin–orbit coupling is left out, which can move the gradients at and beside Hf. In our tests it moved some heavy elements' by next to nothing, and Bi's in Bi₂Se₃ by over half."], "caution": "Some of these results are doubtful; see the notes after them.", "values": {"sites": {"Hf1": {"Vzz_1e21_V_per_m2": -18.2, "asymmetry": 0.68, "isotope": "177Hf", "quadrupole_coupling_size_MHz": 1481, "highest_NQR_line_MHz": 302}, "Hf2": {"Vzz_1e21_V_per_m2": 5.32, "asymmetry": 0.79, "isotope": "177Hf", "quadrupole_coupling_size_MHz": 433, "highest_NQR_line_MHz": 86.7}, "Rh": {"Vzz_1e21_V_per_m2": 19.6, "asymmetry": 0.0}, "Ga": {"Vzz_1e21_V_per_m2": 9.97, "asymmetry": 0.0, "Vzz_axis": "along c", "isotope": "69Ga", "quadrupole_coupling_size_MHz": 41.2, "highest_NQR_line_MHz": 20.6}}}, "structure": {"cell": {"a": 7.825, "c": 3.332}, "sites": [["Hf", "3f", 0.4016, 0, 0], ["Hf", "3g", 0.7385, 0, 0.5], ["Rh", "1a", 0, 0, 0], ["Ga", "2d", "1/3", "2/3", 0.5]], "relaxed_in": "r²SCAN", "starting_structure": "a calculated one from the Alexandria database"}, "ground_state": {"method": "r²SCAN", "program": "dft", "energy_above_hull_meV_per_atom": 23, "magnetic_order": "none"}, "notes_on_the_results": {"notes": ["By Löwdin's projections, Ga's p orbital along the axis of Vzz holds 0.72 electrons, and the two across it 0.96 each on average. These counts move charge from anions to cations, so they compare only between sites with like neighbours, and to about 0.03 electron. In our tests such counts followed large changes of a gradient, but not always those of about 10%.", "At Hf1, Hf2 and Rh, a coarser mesh of k-points may change the gradient by up to a quarter, or by 0.04 × 10²¹ V/m² where it is small."]}, "run_times": {"this_property": ["r²SCAN single point with electric field gradients (9 atoms, 3,025 k-points): 40 s on 16 vCPUs (AMD EPYC).", "r²SCAN single point with electric field gradients (9 atoms, 1,216 k-points): 65 s on 4 vCPUs (AMD EPYC).", "r²SCAN single point (9 atoms, 735 k-points): 56 s on 4 vCPUs (AMD EPYC).", "Together these used 19 vCPU-minutes."]}}